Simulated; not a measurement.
{"property": "core-level binding energies and their shifts (XPS)", "surface": "bare amorphous InGaZnO₄", "species": "EtSH (ethanethiol), adsorbed whole. Its S is bonded to 1 Ga of the surface.", "structure_from": "r²SCAN+rVV10 in our DFT code relaxed it, after a search with a learned potential. It's the lowest structure found in which the adsorbate stays whole, but the search also met a lower product of a reaction. In that functional it lies at -1.18 eV from the clean slab and the free adsorbate.", "slab": "The slab was cut from a glass that the learned potential PET-MAD-S 1.6 quenched from the melt, and that r²SCAN+rVV10 relaxed to zero stress. Its lower part is held, and carries three split water molecules. That potential placed the water, and annealed the slab, and r²SCAN+rVV10 then chose among several forms. Here its cell has 51 O, 12 Zn, 12 In, 12 Ga, 12 H, 2 C and S in all, on 1.16 nm², which makes 0.86 of the added species per nm². This is one patch of 1.2 nm² of one glass, whose sites differ from each other and from other patches'.", "definition": "A binding energy is the energy that takes one electron out of that atom's core shell, with the other electrons relaxed and the nuclei held, as in the main line of an X-ray photoelectron spectrum (XPS). It counts from the clean face's vacuum level, with the substrate's own lines held where they are on the clean face, as spectra are aligned in practice. A measured spectrum counts from the sample's Fermi level, and so lies several eV lower, so it's the distances between the lines here, the substrate's included, that compare with one. A shift is this line less the other, so that a positive one is a higher binding energy. Its initial-state part is the change in the depth of the shell's Kohn–Sham level without a hole, and its final-state part is the rest, which is negative where the hole is better screened. Satellites, multiplets and vibrations are left out.", "method": "Plane-wave PAW DFT in VASP 6.6.1, in r²SCAN, HSE06 and PBEsol, all on that one structure, with a cutoff of 450 eV, real-space projectors, Gaussian smearing of 0.05 eV, the Γ point, and the Coulomb kernel cut off across the vacuum. The PAW files are O, Zn, In_d, Ga_d, H, C and S_GW. Each energy is the difference of two self-consistent total energies, with and without the hole (ΔSCF). The hole is spherical and has no spin, and the rest of the core is frozen. The runs have no spin. The electron leaves the slab. Our own classical correction turns the thin slab, with a hole in every cell, into a thick solid with one hole. It treats the hole as a charge in a layered dielectric (after Komsa and Pasquarello, Phys. Rev. Lett. 110, 095505, 2013), whose permittivity is the slab's own answer to a field in r²SCAN. With a hole the bands' fillings are held, with few or no empty bands, so VASP's warnings of too few bands and of their order are expected. The energy is minimised until a step gains under 3 meV, or for at most 16 steps (twice, if those still gain over 30), in PBEsol from the ground state's orbitals, and then in each other functional from the last one's. That aims at the state which grows out of the ground state, though where the hole pulls an empty level down, electrons can drift into it. Charges are Bader's, from critic2, and count the hole's own. They're only a rough guide to a shift, since a hole makes its atom's basin swell, and the border between two atoms of one element moves easily. So a species' gain of Bader electrons overstates what the hole draws from the slab, most of all where its atom is bonded to the surface. A bond here is a distance within about 0.4 Å of the sum of two covalent radii.", "scale": "The calculation gives only differences, so each functional is made to match one measured line of each element, which no shift depends on: S 2p3/2 at 170.2 eV in H2S gas (as given by Jolly, 1980); C 1s at 290.84 eV in CH4 gas (as given by Wang and Chong, 2025); Ga 2p3/2 at 1116.4 eV from the Fermi level in gallium (as given by the X-Ray Data Booklet), with HSE06 made to match r²SCAN on GaMe3 gas instead; In 3d5/2 at 443.9 eV from the Fermi level in indium (as given by the X-Ray Data Booklet), with HSE06 made to match r²SCAN on InMe3 gas instead; O 1s at 539.9 eV in H2O gas (as given by Ozaki et al., 2016); Zn 2p3/2 at 1021.8 eV from the Fermi level in zinc (as given by the X-Ray Data Booklet), with HSE06 made to match r²SCAN on ZnMe2 gas instead. ", "known_errors": "Our lab check was on OH, water and small molecules on oxides, half of them on TiO₂. r²SCAN missed 14 measured shifts between two lines of one element in one sample by 0.30 eV on average, or 11% of their mean size (HSE06 by 0.31 eV and PBEsol by 0.29 eV), and by 1.1 at most, and had the right sign in 14 of the 14 of 0.2 eV or more. It missed 4 distances between lines of unlike elements by 0.34 eV on average, or 0.16% (HSE06 by 0.26 eV and PBEsol by 0.53 eV), and by 0.5 at most. That met our own marks. It had no case like this one, with such a species on this sort of substrate, so these values' errors may be larger. The scale of Ga, In and Zn is set in a metallic crystal, and carries over to other materials less well. On such scales r²SCAN's binding energies of gases were off from measurements by -0.1 to +0.1 eV for Sn, -1.2 to -0.3 eV for Ti, -1.1 to -0.3 eV for Cr, +0.3 to +0.4 eV for Fe and +0.2 to +0.9 eV for Co (at most 0.3%), and no other element was tested. A distance between such a line and another element's has that error too, and shifts between like compounds should be surer. On the molecules by which we chose the PAW files, r²SCAN's shifts differed on average from those of all-electron PySCF, whose whole core relaxes, by 0.29 eV for S (6%; 6 molecules; 0.05 eV in the final-state part alone), 0.05 eV for C (1%; 10 molecules; 0.03 eV in the final-state part alone), 0.04 eV for Ga (2%; 4 molecules; 0.29 eV in the final-state part alone), 0.04 eV for In (2%; 3 molecules; 0.08 eV in the final-state part alone), 0.03 eV for O (2%; 8 molecules; 0.05 eV in the final-state part alone) and 0.14 eV for Zn (6%; 3 molecules; 0.29 eV in the final-state part alone). In tests on a few insulators and semiconductors, a line moved by 0.03 eV on average and 0.16 at most with the holes twice as far apart, at the same coverage (21 holes, in PBEsol); by 0.03 eV on average and 0.10 at most with a thicker slab (9 holes, in PBEsol); by 0.01 eV on average and 0.08 at most with a finer k-mesh (15 holes, in PBEsol); by 0.03 eV on average and 0.13 at most with a cutoff of 600 eV and exact projectors (9 holes, in r²SCAN). Between our thin slabs of one compound, the distance of the substrate's own lines from each other varies by up to about 0.4 eV (0.7 in SrTiO₃). No shift of a surface species from a free molecule was checked against measurements, and such a one also has the error of the face's vacuum level. The lines are for this coverage, and include the field of the species in the other cells. In three PBEsol tests outside metals, a quarter of the coverage moved a line by 0.14 to 0.37 eV, or 14 to 27% of the species' change to the vacuum level. A line also depends on its structure: bonds 0.02 Å shorter moved one molecule's Hf 4f by 0.22 eV.", "substrate": {"about": "Its own lines are of a hole on one atom near the clean slab's middle, which is only 5 Å under its outermost atoms, moved by their initial-state shifts to the mean of that element's atoms there.", "binding_energy_eV": {"In 3d5/2": {"r²SCAN": 450.38, "HSE06": 450.5, "PBEsol": 450.19}, "Ga 2p3/2": {"r²SCAN": 1123.01, "HSE06": 1123.15, "PBEsol": 1122.76}, "Zn 2p3/2": {"r²SCAN": 1027.16, "HSE06": 1027.3, "PBEsol": 1027.0}, "O 1s": {"r²SCAN": 536.04, "HSE06": 536.05, "PBEsol": 536.09}}, "standard_deviation_of_those_atoms'_levels_in_r²SCAN_eV": {"In": 0.25, "Ga": 0.2, "Zn": 0.23, "O": 0.27}, "electronic_permittivity_in_the_slab's_middle_in_r²SCAN": 4.2, "change_of_the_vacuum_level_from_the_clean_face's_in_r²SCAN_eV": -0.55}, "lines": [{"line": "S 2p3/2", "atom": "S1", "which_is": "S in EtSH, bonded to H and C, and to Ga of the surface", "atoms_like_it_with_itself": 1, "bond_lengths_ang": {"H": [1.35], "C": [1.84], "surface Ga": [2.56]}, "height_over_the_clean_face's_outermost_heavy_atom_ang": -0.3, "binding_energy_eV": {"r²SCAN": 169.5, "HSE06": 169.58, "PBEsol": 169.41}, "shifts": [{"from": "free EtSH's S bonded to H and C", "eV": {"r²SCAN": 0.33, "HSE06": 0.39, "PBEsol": 0.19}, "initial-state_part_in_r²SCAN_eV": 2.02, "final-state_part_in_r²SCAN_eV": -1.69}], "in_r²SCAN": {"bader_charge_without_and_with_the_hole_e": [0.0, -0.08], "species'_gain_of_bader_electrons_with_the_hole": 0.23, "correction_for_the_hole's_images_already_included_eV": 2.8}}, {"line": "C 1s", "atom": "C2", "which_is": "C in EtSH, bonded to 2 H, C and S", "atoms_like_it_with_itself": 1, "bond_lengths_ang": {"H": [1.09, 1.09], "C": [1.51], "S": [1.84]}, "height_over_the_clean_face's_outermost_heavy_atom_ang": 0.7, "binding_energy_eV": {"r²SCAN": 291.33, "HSE06": 291.41, "PBEsol": 291.25}, "shifts": [{"from": "free EtSH's C bonded to 2 H, C and S", "eV": {"r²SCAN": -0.21, "HSE06": -0.14, "PBEsol": -0.34}, "initial-state_part_in_r²SCAN_eV": 1.09, "final-state_part_in_r²SCAN_eV": -1.3}], "in_r²SCAN": {"bader_charge_without_and_with_the_hole_e": [-0.13, -1.06], "species'_gain_of_bader_electrons_with_the_hole": 0.16, "correction_for_the_hole's_images_already_included_eV": 2.93}}, {"line": "C 1s", "atom": "C3", "which_is": "C in EtSH, bonded to 3 H and C", "atoms_like_it_with_itself": 1, "bond_lengths_ang": {"H": [1.09, 1.09, 1.09], "C": [1.51]}, "height_over_the_clean_face's_outermost_heavy_atom_ang": 1.6, "binding_energy_eV": {"r²SCAN": 290.55, "HSE06": 290.59, "PBEsol": 290.47}, "shifts": [{"from": "free EtSH's C bonded to 3 H and C", "eV": {"r²SCAN": -0.36, "HSE06": -0.32, "PBEsol": -0.45}, "initial-state_part_in_r²SCAN_eV": 0.7, "final-state_part_in_r²SCAN_eV": -1.06}], "in_r²SCAN": {"bader_charge_without_and_with_the_hole_e": [0.04, -1.09], "species'_gain_of_bader_electrons_with_the_hole": 0.12, "correction_for_the_hole's_images_already_included_eV": 3.11}}, {"line": "Ga 2p3/2", "atom": "Ga4", "which_is": "surface Ga bonded to 4 O, and to S of the species", "atoms_like_it_with_itself": 1, "bond_lengths_ang": {"O": [1.84, 1.87, 1.87, 2.07], "species S": [2.56]}, "height_over_the_clean_face's_outermost_heavy_atom_ang": -1.7, "binding_energy_eV": {"r²SCAN": 1122.8, "HSE06": 1122.94, "PBEsol": 1122.58}, "shifts": [{"from": "the substrate's own line", "eV": {"r²SCAN": -0.22, "HSE06": -0.22, "PBEsol": -0.18}, "initial-state_part_in_r²SCAN_eV": -0.35, "final-state_part_in_r²SCAN_eV": 0.13}], "in_r²SCAN": {"bader_charge_without_and_with_the_hole_e": [1.82, 2.15], "correction_for_the_hole's_images_already_included_eV": 2.59}}], "agreement_of_the_functionals": {"shifts_whose_sign_they_agree_on": 4, "shifts_whose_sign_they_disagree_on": 0, "their_mean_span": "0.14 eV, or 50% of the shifts' mean size"}, "clean_face's_top_atoms'_binding_energies_in_r²SCAN_eV": ["Ga bonded to 4 O, 2.5 Å deep: 1122.68", "Ga bonded to 4 O, 1.2 Å deep: 1123.17"], "structure": {"about": "In Å, with z along the outward normal. The atoms with lines are numbered, and the rest of the species and the slab's nearest atoms follow.", "cell_ang": [[10.829, 0.0, 0.0], [0.318, 10.751, 0.0], [0.0, 0.0, 24.0]], "atoms": ["S1 0.00 0.00 0.00", "C2 1.20 0.96 1.01", "C3 0.51 1.99 1.88", "Ga4 1.79 -1.13 -1.45", "H 1.25 2.50 2.49", "H 0.00 2.74 1.27", "H -0.22 1.52 2.55", "H 1.90 1.42 0.32", "H 1.71 0.19 1.58", "H -0.34 1.01 -0.84", "O 2.34 -2.20 -0.05", "O 2.44 0.55 -1.95", "O 0.68 -1.70 -2.84", "O 3.23 -2.17 -2.51", "O -0.87 3.89 -0.63", "O -0.40 2.34 -3.17", "Ga 3.50 -3.21 -1.01", "Ga 2.03 -2.54 -3.93", "Zn 4.28 0.79 -1.71", "Zn -3.21 0.33 -2.08", "O -2.56 -1.34 -1.41", "O 1.77 3.57 -2.12", "Ga -0.07 3.95 -2.22", "Zn -1.20 -1.62 -2.73", "In 1.66 1.87 -3.43", "O -3.39 2.17 -2.06", "O -2.22 0.19 -3.79"]}, "run_times": ["the ground state of a slab in VASP, in PBEsol and then r²SCAN and then HSE06, with its answer to a field (102 atoms): 2,357 s on 16 vCPUs (Intel Xeon).", "a core hole of a slab in VASP, in PBEsol and then r²SCAN and then HSE06, 4 runs (102 atoms): 957 to 1,366 s each on 16 vCPUs (AMD EPYC)."]}